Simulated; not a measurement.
{"material": "amorphous Zr₆₃Ta₃₇", "nominal_atomic_percent": {"Ta": 37.0, "Zr": 63.0}, "how_its_cells_were_made": "The learned potential PET-MAD-S 1.6 cooled 6 melts of about 100 atoms (starting temperature 2300 to 2500 K) at 18 to 19 K/ps, with its pressure corrected to DFT's, to 45% of their starting temperature, and then to 300 K in a few ps. VASP, in r²SCAN at one k-point, without spin, then relaxed each glass's atoms and volume at 0 K. So fast a quench leaves more disorder than a real glass has, and the composition may really crystallise or unmix.", "cells": 6, "density": {"method": "The volume that VASP's r²SCAN gave after the learned potential's quench.", "known_error": "Against 31 measured amorphous metals it was 3% high on average, and its root-mean-square error in a change was 9%.", "g_per_cm3": 9.64}, "resistivity": {"method": "Calculated by the Kubo–Greenwood formula, in r²SCAN without spin, by our plane-wave PAW DFT code, at 500 eV on a shifted 3×3×3 mesh. The formula's delta function is broadened to a half-width of 0.1 eV at 1/e of its height. The cells' conductivities are averaged over the axes and then over the cells. The structure is VASP's relaxed one, with no thermal motion, so the temperature enters only by the Fermi function. Spin–orbit coupling, localisation beyond the cell, and a real sample's impurities, voids and surfaces are left out.", "known_error": "It narrowly missed our bar on 93 measured amorphous metals with under 40% of Mn, Fe and Co. It was about 10% low on average, and the root-mean-square error of the logarithm was 26% (32% among films), against 53% for one constant. By a split made afterwards, the 71 that are based on transition metals give 21% against 28%, with 83% of clearly different pairs in the right order, where our bar is 85%. All ten that measure over 300 µΩ cm came out at 0.4 to 0.7 of that. Only one of the 93 held nitrogen, and none was a boride or phosphide of an early transition metal.", "numerical_tests": "In tests on other cells, a 4×4×4 mesh moved seven resistivities by −2 to +7%. In PBEsol, 200 atoms moved three glasses' by about 1%, and raised a better conductor's by 19%. Our own sum on VASP's matrix elements agreed within 3% in three cells, in r²SCAN and PBEsol.", "cautions": ["Some of these results are doubtful; see the notes after them."], "at_300_k_microohm_cm": 135.0, "its_standard_error_over_the_cells": 3.0, "by_cell_microohm_cm": {"1": 129.0, "2": 141.0, "3": 132.0, "4": 143.0, "5": 141.0, "6": 127.0}, "at_other_broadenings_microohm_cm": {"0.05 eV": 139.0, "0.2 eV": 133.0, "0.4 eV": 129.0}, "notes_on_the_results": {"cautions": ["In cells 3, 4 and 6, Bragg reflections are stronger than in most of our glasses, and such partial order can lower the resistivity.", "In cells 2 and 4, the program found no broadening at which the conductivity is level at 300 K.", "Among the checked alloys that were calculated at 100 to 200 µΩ cm, one constant did as well as this method (22%), so a small difference from another such alloy may not be real."]}}, "thermal_conductivity": {"method": "The electrons' part is from the same Kubo–Greenwood sums, in r²SCAN without spin, by our plane-wave PAW DFT code. The vibrations' part is by the harmonic theory of Allen and Feldman, in r²SCAN without spin, by our plane-wave PAW DFT code. That relaxed the atoms of cells 1 and 2 again, and found the force constants by perturbation theory, at 500 eV and Γ with the levels smeared by 0.2 eV. They were interpolated to 4×4×4 wavevectors, and the theory's delta function was given a standard deviation of 0.41 to 0.42 meV. The structure is frozen at every temperature. Anharmonicity and the long free paths of sound waves are left out.", "known_error": "It failed our check on 17 totals from laboratories, with a root-mean-square error of the logarithm of 44%, against 42% for a guess from one resistivity for all. Without one paper's three Fe–Sn films, whose values are indirect, those are 27 and 39%. By a split made afterwards, the seven non-magnetic ones, all bulk glasses of Zr or Pd, give 9 and 15%, but are too few to judge by. The electrons' part has the resistivity's error. In five non-magnetic glasses the vibrations' part was 0.4 to 0.8 of what the measured total leaves after the Wiedemann–Franz law. Only room temperature was compared.", "cautions": ["Some of these results are doubtful; see the notes after them."], "total_at_300_k_w_per_m_k": 5.98, "electrons_part_at_300_k_w_per_m_k": 5.46, "their_lorenz_number_v2_per_k2": 2.46e-08, "vibrations_part_at_300_k_w_per_m_k": 0.52, "total_by_temperature_w_per_m_k": {"100 K": 2.24, "150 K": 3.2, "200 K": 4.12, "250 K": 5.05, "300 K": 5.98, "400 K": 7.85, "500 K": 9.75, "600 K": 11.7}, "notes_on_the_results": {"cautions": ["In cell 1, some interpolated modes away from Γ are imaginary, and are left out."]}}, "thermopower": {"method": "The same Kubo–Greenwood sums, in r²SCAN without spin, by our plane-wave PAW DFT code.", "known_error": "It isn't converged in the mesh or the broadening, and halving or doubling that flipped its sign in about a third of 270 alloys. In three papers' nine glasses, eight of them based on Ca or Ga, its sign was right, and its root-mean-square error was 4 µV/K, against 6 for guessing zero. It didn't follow their changes with composition.", "at_300_k_microvolt_per_k": 4.8, "its_standard_error_over_the_cells": 0.6, "at_other_broadenings_microvolt_per_k": {"0.05 eV": 5.2, "0.2 eV": 3.0}}, "density_of_states": {"method": "Our sums over the same levels, in r²SCAN without spin, by our plane-wave PAW DFT code, each broadened by exp(−x²/s²) with s = 0.15 eV, and counting both spins.", "known_error": "It wasn't checked against measurements. A measured Sommerfeld coefficient is larger than the bare one, by the electrons' coupling to vibrations and spins.", "at_the_fermi_level_per_ev_and_atom": 1.1, "bare_sommerfeld_coefficient_mj_per_k2_and_mole_of_atoms": 2.6, "by_depth_below_the_fermi_level_per_ev_and_atom": {"0.5 eV": 1.36, "1 eV": 1.44, "1.5 eV": 1.24, "2 eV": 0.89, "2.5 eV": 0.9, "3 eV": 0.97, "3.5 eV": 0.5, "4 eV": 0.27, "4.5 eV": 0.18, "5 eV": 0.14, "5.5 eV": 0.11, "6 eV": 0.07, "6.5 eV": 0.04, "7 eV": 0.01, "7.5 eV": 0.0, "8 eV": 0.0}}, "thermodynamics": {"method": "Our harmonic sums over the modes of cells 1 and 2, in r²SCAN without spin, by our plane-wave PAW DFT code, at constant volume and with no part for electrons or spins.", "known_error": "They weren't checked against measurements. They leave out anharmonicity, expansion, the glass transition and the configurational entropy.", "heat_capacity_j_per_g_k": {"100 K": 0.153, "150 K": 0.176, "200 K": 0.186, "250 K": 0.191, "300 K": 0.194, "400 K": 0.197, "500 K": 0.198, "600 K": 0.199}, "vibrational_entropy_at_300_k_j_per_k_and_mole_of_atoms": 41.1, "zero_point_energy_mev_per_atom": 22.9}, "run_times": ["r²SCAN ground state and Kubo–Greenwood sums in our DFT code, 6 runs (98 to 102 atoms): 398 to 555 s each on 16 vCPUs (AMD EPYC).", "r²SCAN relaxation, perturbation theory and Allen–Feldman sums in our DFT code, 2 runs (98 to 102 atoms): 3,255 to 4,337 s each on 16 vCPUs (AMD EPYC)."]}